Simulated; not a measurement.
{"material": "amorphous SiO₂/largely crystalline HfO₂ with an oxide layer of 50% Li and 50% Sn, at 3.6×10¹⁴ cations/cm²", "family": "thinner and thicker dipole layers between amorphous silica and largely crystalline hafnia", "design": {"dopant": "Sn", "codopant": "Li", "share": 50, "cations": 4}, "added_cations_1e14_per_cm2": {"Li": 1.81, "Sn": 1.81}, "method": "Learned potentials made this structure. NEP89 quenched the two films, and PET-MAD relaxed them, and then, with every mass set to 25 u, melted the middle of the stack at 5000 K, held it at 3200 K for 4.5 ps, cooled it to 1400 K in 9 ps and then to 100 K, and relaxed it. r²SCAN at 500 eV (PAW, Γ point, dipole correction) then relaxed it for up to 12 steps, towards 0.12 eV/Å. Atoms tagged 0 stayed where the potentials put them, and those tagged 2 moved as one body. The undoped stacks' and crystalline oxides' values were calculated beforehand in the DFT code, with the same PAW files. A threshold shift is the vacuum step of a blank, which is the same stack with a layer of HfO₂, less this stack's. The blank's layer has as many cations as this one. What HSE06 adds to the blank is taken from a blank with eight. No cell was tested for whether bonds still join the silica to the hafnia.", "check_against_measurements": "At this dose the method failed its check. With La, Al and Y, mean shifts from the blank were 0.165 V off, where predicting no shift gives 0.166, though the three came out in the measured order. From the stack with no layer, which wasn't the check's zero, they were 0.05 V off. The measured values were interpolated or scaled from other doses, and the other elements and quantities are unchecked at this one. No measured shift was compared for Li. No measured shift was compared for Sn.", "limits": "There is no silicon channel, gate metal or fixed charge, and the layer was put at the interface by hand. The potentials have no explicit long-range electrostatics. PET-MAD's energies favour large dipoles more than r²SCAN's do, so it probably exaggerates differences between layers. The slab's free faces can set its gap. The melt's height is fixed by an assumed volume for each oxide, which the added thickness mostly repeats.", "note": "This is one small glass. Its step scatters from glass to glass by 0.6 to 1.2 V, depending on the layer, so only the mean of many is a prediction. A state's shares are as the DFT code divides it among the atoms, and another division would give other shares.", "zero_of_the_shifts": "The blank only adds HfO₂ to HfO₂, which should shift nothing, yet its vacuum step lies 0.21 ± 0.05 V from that of the stack with no layer, for an unknown cause. So the zero of these shifts is unsure by about that much, and those from the blank were mostly more negative than the measured ones.", "threshold_shift_of_all_cells_V": {"mean": -0.306, "standard_error": 0.077, "cells": 124, "mean_from_the_stack_with_no_layer": -0.094}, "r2SCAN": {"vacuum_step_hafnia_less_silica_eV": -1.859, "slab_gap_eV": 3.284, "highest_filled_state_shares": {"Si": 0.03, "O": 0.95, "Hf": 0.01, "Sn": 0.0, "Li": 0.0}, "lowest_empty_state_shares": {"Si": 0.06, "O": 0.58, "Hf": 0.02, "Sn": 0.33, "Li": 0.01}, "threshold_shift_V": -0.305, "largest_force_left_eV_per_angstrom": 0.703, "dopants": {"Li": {"effective_coordination_number": 2.62, "oxygen_bond_angstrom": 1.908, "share_of_its_oxygens_on_Si": 0.0, "share_of_its_oxygens_on_Hf": 1.0}, "Sn": {"effective_coordination_number": 4.14, "oxygen_bond_angstrom": 1.968, "share_of_its_oxygens_on_Si": 0.78, "share_of_its_oxygens_on_Hf": 0.33}}, "Si_O_Si_bridges": 42, "oxygens_on_one_Si": 12, "O_O_bonds": 0}, "structure_from_the_learned_potentials": {"cell_angstrom": [10.5, 10.5, 27.0], "elements": "Si Si O O Si O Si O O O O O Si O O O Si O O O O Si O O Si O O O O O Si O O O O O O Si O O Si O O O Si O O O O O O Si O Si O O O Si O Si Si O Si Si Si Si Si O Si O Si O O O O Hf O Hf O O Hf O O Hf Hf Hf O Hf Hf O Hf O O O O O O O O Hf Hf O O O Hf Hf O Hf O O O O O Hf O O Hf Hf O O O Hf O O O O O Hf O O O Hf Hf O O O O Hf Hf Hf O O O O Sn O O Li O O Li Sn O", "tags": "111011001010100101001111001110011000111011100111001000000111101000000110222122221111121121111222212122212212221121122211112111211122212211212121111111111", "positions_angstrom": [[7.494, 8.308, 11.226], [9.989, 4.17, 11.343], [9.712, 7.553, 9.706], [8.092, 8.083, 7.503], [0.073, 2.389, 8.786], [6.054, 8.487, 11.925], [3.524, 4.917, 7.528], [3.116, 3.634, 6.584], [4.001, 0.619, 10.548], [4.098, 6.416, 5.036], [4.032, 3.39, 11.011], [0.769, 2.7, 5.607], [1.672, 10.088, 11.846], [2.774, 8.664, 6.006], [2.64, 6.227, 7.169], [7.593, 1.573, 9.495], [5.498, 5.743, 5.668], [0.076, 3.438, 10.025], [1.29, 6.825, 5.08], [4.812, 10.078, 5.6], [2.018, 9.706, 10.283], [4.527, 4.786, 10.316], [0.37, 5.479, 11.764], [3.671, 7.995, 12.592], [6.309, 0.128, 5.794], [5.06, 5.32, 7.175], [4.32, 8.511, 9.986], [4.571, 6.147, 11.16], [3.459, 4.819, 9.112], [6.863, 2.955, 7.238], [2.055, 2.389, 6.563], [5.216, 2.133, 9.018], [0.961, 8.655, 12.34], [10.346, 6.828, 7.422], [1.585, 2.335, 8.121], [8.13, 5.674, 8.516], [0.787, 0.932, 11.769], [8.63, 0.596, 10.247], [5.865, 1.961, 11.82], [6.619, 6.899, 5.612], [10.068, 1.487, 12.687], [9.979, 0.946, 9.33], [7.143, 6.981, 10.343], [3.594, 10.123, 8.035], [2.75, 7.057, 5.775], [8.475, 4.735, 11.022], [6.096, 4.579, 9.888], [8.005, 9.583, 10.318], [6.418, 1.572, 5.035], [9.166, 7.465, 5.181], [8.78, 1.014, 11.801], [3.431, 10.082, 6.429], [10.021, 4.987, 5.67], [7.791, 7.989, 5.895], [2.642, 0.963, 6.065], [6.151, 4.342, 5.061], [6.517, 0.387, 7.38], [2.936, 4.993, 14.692], [8.606, 7.88, 12.334], [3.501, 9.865, 9.637], [4.815, 2.005, 10.586], [9.66, 3.036, 7.59], [7.447, 5.44, 9.96], [9.029, 7.041, 8.342], [10.364, 6.546, 5.811], [6.956, 3.012, 5.604], [6.589, 1.735, 8.265], [8.534, 3.008, 5.208], [9.867, 3.431, 6.016], [10.022, 3.135, 12.6], [4.664, 7.769, 11.408], [7.341, 9.453, 5.342], [5.96, 7.418, 21.959], [8.353, 9.167, 19.951], [3.153, 0.418, 21.906], [5.696, 3.86, 16.572], [5.631, 2.168, 20.148], [9.77, 0.414, 20.437], [5.96, 0.419, 21.959], [3.103, 9.169, 19.949], [0.269, 3.777, 16.519], [9.156, 0.432, 18.155], [1.772, 4.118, 17.872], [2.904, 2.326, 17.804], [10.413, 0.319, 16.097], [7.104, 9.167, 21.536], [9.142, 9.112, 16.226], [8.22, 2.283, 17.857], [4.518, 7.418, 20.432], [6.358, 9.543, 16.917], [2.883, 9.023, 17.783], [6.768, 5.644, 16.249], [9.764, 5.721, 16.288], [5.631, 5.667, 20.147], [3.102, 2.169, 19.95], [0.711, 0.415, 21.962], [3.102, 5.671, 19.95], [3.878, 0.403, 18.118], [8.401, 3.919, 21.911], [8.153, 5.716, 17.767], [1.856, 5.665, 21.537], [5.96, 3.919, 21.96], [0.381, 9.167, 20.149], [1.565, 4.234, 15.123], [7.105, 5.667, 21.537], [1.856, 2.166, 21.537], [6.339, 3.595, 14.655], [7.105, 2.167, 21.537], [0.71, 3.916, 21.965], [3.151, 3.918, 21.905], [1.854, 7.14, 17.356], [4.217, 7.399, 18.278], [8.352, 2.169, 19.952], [2.672, 8.583, 14.18], [10.176, 0.887, 14.171], [3.152, 7.418, 21.908], [9.768, 7.416, 20.437], [4.519, 3.919, 20.433], [2.535, 6.535, 14.436], [9.356, 2.311, 16.21], [4.104, 2.357, 16.253], [3.125, 5.665, 17.86], [0.38, 5.666, 20.15], [5.208, 0.79, 14.338], [7.087, 7.331, 18.203], [9.57, 3.915, 18.291], [0.38, 2.166, 20.152], [5.12, 0.442, 16.233], [4.325, 3.935, 18.327], [1.257, 1.786, 16.803], [0.712, 7.416, 21.962], [1.857, 9.165, 21.536], [9.768, 3.916, 20.438], [0.871, 8.86, 15.064], [8.401, 7.418, 21.912], [8.402, 0.416, 21.91], [6.51, 1.826, 16.924], [8.009, 9.054, 17.882], [4.52, 0.419, 20.434], [0.113, 7.642, 16.486], [5.63, 9.169, 20.146], [9.598, 7.481, 18.283], [8.352, 5.67, 19.952], [3.957, 5.137, 16.059], [10.314, 7.327, 11.539], [2.64, 10.306, 13.103], [3.671, 9.264, 15.91], [5.741, 7.478, 16.972], [7.062, 3.988, 18.09], [3.747, 4.064, 13.636], [7.279, 5.182, 14.538], [5.09, 2.573, 13.539], [1.065, 9.639, 17.438]]}, "structure_after_r2SCAN": {"cell_angstrom": [10.5, 10.5, 27.0], "elements": "Si Si O O Si O Si O O O O O Si O O O Si O O O O Si O O Si O O O O O Si O O O O O O Si O O Si O O O Si O O O O O O Si O Si O O O Si O Si Si O Si Si Si Si Si O Si O Si O O O O Hf O Hf O O Hf O O Hf Hf Hf O Hf Hf O Hf O O O O O O O O Hf Hf O O O Hf Hf O Hf O O O O O Hf O O Hf Hf O O O Hf O O O O O Hf O O O Hf Hf O O O O Hf Hf Hf O O O O Sn O O Li O O Li Sn O", "tags": "111011001010100101001111001110011000111011100111001000000111101000000110222122221111121121111222212122212212221121122211112111211122212211212121111111111", "positions_angstrom": [[7.42, 8.351, 11.16], [9.887, 4.197, 11.303], [9.687, 7.55, 9.717], [8.092, 8.083, 7.503], [0.068, 2.393, 8.786], [5.982, 8.574, 11.83], [3.524, 4.917, 7.528], [3.116, 3.634, 6.584], [4.152, 0.6, 10.535], [4.098, 6.416, 5.036], [4.018, 3.412, 11.062], [0.769, 2.7, 5.607], [1.522, 10.235, 11.712], [2.774, 8.664, 6.006], [2.64, 6.227, 7.169], [7.571, 1.598, 9.504], [5.498, 5.743, 5.668], [0.024, 3.44, 10.022], [1.29, 6.825, 5.08], [4.812, 10.078, 5.6], [1.9, 10.109, 10.135], [4.464, 4.848, 10.346], [0.298, 5.48, 11.714], [3.854, 7.956, 12.978], [6.309, 0.128, 5.794], [5.06, 5.32, 7.175], [3.952, 8.51, 10.202], [4.476, 6.184, 11.241], [3.426, 4.816, 9.12], [6.863, 2.955, 7.238], [2.055, 2.389, 6.563], [5.223, 2.205, 9.008], [0.949, 8.702, 12.079], [10.346, 6.828, 7.422], [1.585, 2.335, 8.121], [8.13, 5.674, 8.516], [0.642, 1.062, 11.858], [8.602, 0.589, 10.214], [5.84, 2.082, 11.887], [6.619, 6.899, 5.612], [9.855, 1.576, 12.694], [9.956, 0.953, 9.326], [7.073, 7.023, 10.29], [3.594, 10.123, 8.035], [2.75, 7.057, 5.775], [8.39, 4.78, 10.991], [6.016, 4.651, 9.891], [7.968, 9.588, 10.23], [6.418, 1.572, 5.035], [9.166, 7.465, 5.181], [8.659, 0.978, 11.776], [3.431, 10.082, 6.429], [10.021, 4.987, 5.67], [7.791, 7.989, 5.895], [2.642, 0.963, 6.065], [6.151, 4.342, 5.061], [6.517, 0.387, 7.38], [2.248, 5.119, 14.47], [8.505, 7.929, 12.307], [3.433, 9.946, 9.647], [4.89, 2.024, 10.586], [9.66, 3.036, 7.59], [7.385, 5.484, 9.926], [9.029, 7.041, 8.342], [10.364, 6.546, 5.811], [6.956, 3.012, 5.604], [6.589, 1.735, 8.265], [8.534, 3.008, 5.208], [9.867, 3.431, 6.016], [9.805, 3.198, 12.57], [4.548, 7.819, 11.57], [7.341, 9.453, 5.342], [5.21, 7.78, 21.833], [7.602, 9.528, 19.826], [2.402, 0.779, 21.78], [4.97, 4.208, 16.41], [4.881, 2.529, 20.022], [9.019, 0.775, 20.311], [5.209, 0.78, 21.833], [2.353, 9.53, 19.823], [-0.461, 4.164, 16.412], [8.457, 0.807, 18.034], [1.058, 4.508, 17.744], [2.2, 2.695, 17.698], [9.64, 0.784, 16.172], [6.354, 9.528, 21.41], [8.504, 9.477, 16.066], [7.467, 2.673, 17.744], [3.768, 7.779, 20.306], [5.71, 9.966, 16.829], [2.201, 9.337, 17.634], [5.982, 6.049, 16.153], [9.043, 6.053, 16.175], [4.881, 6.028, 20.021], [2.352, 2.53, 19.824], [-0.04, 0.776, 21.836], [2.352, 6.032, 19.824], [3.141, 0.738, 17.987], [7.65, 4.28, 21.785], [7.42, 6.098, 17.636], [1.106, 6.026, 21.411], [5.21, 4.28, 21.835], [-0.37, 9.528, 20.023], [0.843, 4.477, 14.993], [6.355, 6.028, 21.411], [1.105, 2.527, 21.411], [5.648, 4.043, 14.492], [6.354, 2.528, 21.411], [-0.04, 4.277, 21.839], [2.401, 4.279, 21.779], [1.154, 7.472, 17.226], [3.51, 7.748, 18.154], [7.602, 2.53, 19.827], [2.256, 8.605, 14.026], [9.851, 1.062, 14.204], [2.402, 7.779, 21.782], [9.018, 7.777, 20.311], [3.769, 4.28, 20.307], [1.934, 6.588, 13.945], [8.616, 2.685, 16.084], [3.382, 2.676, 16.151], [2.421, 6.008, 17.707], [-0.37, 6.027, 20.024], [4.606, 1.169, 14.235], [6.364, 7.716, 18.075], [8.83, 4.267, 18.181], [-0.371, 2.527, 20.026], [4.416, 0.788, 16.1], [3.617, 4.299, 18.196], [0.496, 2.171, 16.841], [-0.038, 7.777, 21.836], [1.107, 9.526, 21.41], [9.018, 4.276, 20.312], [0.362, 8.621, 14.716], [7.651, 7.779, 21.786], [7.651, 0.778, 21.784], [5.787, 2.212, 16.775], [7.351, 9.392, 17.748], [3.769, 0.78, 20.308], [-0.567, 7.983, 16.267], [4.88, 9.53, 20.02], [8.874, 7.829, 18.161], [7.602, 6.031, 19.826], [3.196, 5.422, 15.874], [10.214, 7.311, 11.577], [2.558, 10.281, 12.921], [3.062, 9.489, 15.804], [5.03, 7.897, 16.837], [6.33, 4.364, 17.943], [3.023, 4.074, 13.509], [6.293, 5.774, 14.375], [4.618, 2.875, 13.301], [0.394, 9.943, 17.115]]}, "run_times": ["melt and quench of 2 cells with the learned potential PET-MAD, 64 runs (153 atoms): 2,410 to 6,810 s each on 4 vCPUs (AMD EPYC, Intel Xeon).", "r²SCAN relaxation, 128 runs (153 atoms): 100 to 807 s each on 16 vCPUs (AMD EPYC, Intel Xeon).", "HSE06 single point, 4 runs (153 atoms): 536 to 932 s each on 16 vCPUs (AMD EPYC, Intel Xeon)."]}